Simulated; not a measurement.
{"formula": "TlAgBaI4", "space_group": "P2_1/m", "property": "electric field gradients and quadrupole couplings", "method": {"name": "r²SCAN+rVV10", "program": "dft", "known_error": "In our tests on 74 crystals, 83 quadrupole couplings of various elements lay typically 10% from the measured ones, and within 25% four times in five, though small ones can be far off."}, "notes": ["The gradients are for atoms at rest. Vzz is the tensor's principal value of largest size. A coupling is the size of eQVzz/h, for the isotope's tabulated quadrupole moment Q (Stone, IAEA, INDC(NDS)-0833, 2021). A site's number counts its element's sites in the structure's order.", "Spin–orbit coupling is left out, which can move the gradients at and beside Tl and I. In our tests it moved some heavy elements' by next to nothing, and Bi's in Bi₂Se₃ by over half.", "We haven't compared a gradient at Tl with measurement, so the known error doesn't cover it.", "The remaining notes are on the crystal's structure and ground state.", "r²SCAN+rVV10 puts Cu's and Ag's filled d levels too high, so such a compound's gap is typically 1 to 2 eV too narrow, and can close.", "With spin–orbit coupling a gap in r²SCAN+rVV10 is usually too narrow, so it needn't be nearer the real one than the gap without."], "caution": "Some of these results are doubtful; see the notes after them.", "structure": {"cell": {"a": 7.791, "b": 7.953, "c": 9.453, "beta": 108.06}, "sites": [["Tl", "2e", 0.2249, 0.25, 0.052], ["Ag", "2e", 0.7564, 0.25, 0.6926], ["Ba", "2e", 0.2397, 0.25, 0.5621], ["I", "2e", 0.5661, 0.25, 0.387], ["I", "2e", 0.5718, 0.25, 0.8996], ["I", "4f", 0.0177, 0.5113, 0.7449]], "relaxed_in": "r²SCAN+rVV10", "starting_structure": "a calculated one from the Alexandria database"}, "values": {"sites": {"Tl": {"Vzz_1e21_V_per_m2": 7.27, "asymmetry": 0.68}, "Ag": {"Vzz_1e21_V_per_m2": -2.26, "asymmetry": 0.43}, "Ba": {"Vzz_1e21_V_per_m2": 6.68, "asymmetry": 0.74, "isotope": "137Ba", "quadrupole_coupling_size_MHz": 38.1, "highest_NQR_line_MHz": 20.7}, "I1": {"Vzz_1e21_V_per_m2": 21.4, "asymmetry": 0.12, "Vzz_axis": "towards a neighbouring Ag", "isotope": "127I", "quadrupole_coupling_size_MHz": 356, "highest_NQR_line_MHz": 107}, "I2": {"Vzz_1e21_V_per_m2": 28.1, "asymmetry": 0.22, "Vzz_axis": "towards a neighbouring Ag", "isotope": "127I", "quadrupole_coupling_size_MHz": 467, "highest_NQR_line_MHz": 139}, "I3": {"Vzz_1e21_V_per_m2": 4.37, "asymmetry": 0.85, "Vzz_axis": "at 26° to its shortest bond (to Ag)", "isotope": "127I", "quadrupole_coupling_size_MHz": 72.6, "highest_NQR_line_MHz": 19.7}}}, "ground_state": {"method": "r²SCAN+rVV10", "program": "dft", "energy_above_hull_meV_per_atom": 43, "magnetic_order": "none"}, "notes_on_the_results": {"notes": ["By Löwdin's projections, I1's p orbital along the axis of Vzz holds 1.71 electrons, and the two across it 1.84 each on average; I2's p orbital along the axis of Vzz holds 1.69 electrons, and the two across it 1.85 each on average; I3's p orbital along the axis of Vzz holds 1.80 electrons, and the two across it 1.77 each on average. These counts move charge from anions to cations, so they compare only between sites with like neighbours, and to about 0.03 electron. In our tests an imbalance of under 0.2 electron followed the gradient poorly.", "Where the asymmetry is near 1, Vzz's sign and axis say little."]}, "run_times": {"this_property": ["r²SCAN+rVV10 single point with electric field gradients (14 atoms, 72 k-points): 14 s on 16 vCPUs (Intel Xeon).", "r²SCAN+rVV10 single point (14 atoms, 72 k-points): 53 s on 16 vCPUs (Intel Xeon).", "Together these used 18 vCPU-minutes."]}}